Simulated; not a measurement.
{"formula": "CeAgIBr4", "space_group": "C2/m", "property": "electric field gradients and quadrupole couplings", "method": {"name": "r²SCAN+rVV10", "program": "dft", "known_error": "In our tests on 74 crystals, 83 quadrupole couplings of various elements lay typically 10% from the measured ones, and within 25% four times in five, though small ones can be far off."}, "notes": ["The gradients are for atoms at rest. Vzz is the tensor's principal value of largest size. A coupling is the size of eQVzz/h, for the isotope's tabulated quadrupole moment Q (Stone, IAEA, INDC(NDS)-0833, 2021). A site's number counts its element's sites in the structure's order.", "Spin–orbit coupling is left out, which can move the gradients at and beside Ce and I. In our tests it moved some heavy elements' by next to nothing, and Bi's in Bi₂Se₃ by over half.", "The remaining notes are on the crystal's structure and ground state.", "r²SCAN leaves the 4f electron of trivalent Ce at the Fermi level, which can make an insulator a metal. A partly filled 4f shell has several states in r²SCAN, and a calculation can end in one that is up to 0.1 eV per atom above the lowest.", "r²SCAN+rVV10 puts Cu's and Ag's filled d levels too high, so such a compound's gap is typically 1 to 2 eV too narrow, and can close."], "caution": "Some of these results are doubtful; see the notes after them.", "structure": {"cell": {"a": 9.68, "b": 9.298, "c": 11.545, "beta": 104.84}, "sites": [["Ag", "4i", 0.1021, 0, 0.3642], ["Ce", "4i", 0.4397, 0, 0.7932], ["I", "4i", 0.285, 0, 0.997], ["Br", "4i", 0.1802, 0, 0.6092], ["Br", "4i", 0.3867, 0, 0.3565], ["Br", "8j", 0.0533, 0.2058, 0.1897]], "relaxed_in": "r²SCAN+rVV10", "starting_structure": "a calculated one from the Alexandria database"}, "values": {"sites": {"Ag": {"Vzz_1e21_V_per_m2": 2.34, "asymmetry": 0.8}, "Ce": {"Vzz_1e21_V_per_m2": -8.36, "asymmetry": 0.82}, "I": {"Vzz_1e21_V_per_m2": -18.9, "asymmetry": 0.21, "isotope": "127I", "quadrupole_coupling_size_MHz": 315, "highest_NQR_line_MHz": 93.8}, "Br1": {"Vzz_1e21_V_per_m2": -16.0, "asymmetry": 0.52, "Vzz_axis": "along b", "isotope": "79Br", "quadrupole_coupling_size_MHz": 119, "highest_NQR_line_MHz": 62.3}, "Br2": {"Vzz_1e21_V_per_m2": 14.3, "asymmetry": 0.36, "Vzz_axis": "at 24° to its shortest bond (to Ce)", "isotope": "79Br", "quadrupole_coupling_size_MHz": 107, "highest_NQR_line_MHz": 54.5}, "Br3": {"Vzz_1e21_V_per_m2": 13.6, "asymmetry": 0.47, "Vzz_axis": "at 17° to its shortest bond (to Ag)", "isotope": "79Br", "quadrupole_coupling_size_MHz": 102, "highest_NQR_line_MHz": 52.7}}}, "ground_state": {"method": "r²SCAN+rVV10", "program": "dft", "energy_above_hull_meV_per_atom": 140, "magnetic_order": "none"}, "notes_on_the_results": {"notes": ["By Löwdin's projections, Br1's p orbital along the axis of Vzz holds 1.90 electrons, and the two across it 1.76 each on average; Br2's p orbital along the axis of Vzz holds 1.68 electrons, and the two across it 1.82 each on average; Br3's p orbital along the axis of Vzz holds 1.70 electrons, and the two across it 1.82 each on average. These counts move charge from anions to cations, so they compare only between sites with like neighbours, and to about 0.03 electron. In our tests an imbalance of under 0.2 electron followed the gradient poorly.", "Where the asymmetry is near 1, Vzz's sign and axis say little.", "The remaining notes are on the crystal's structure and ground state.", "The crystal's relaxation moved far from the starting structure.", "Its Ce comes out tetravalent, with no moment, which is doubtful in a compound without N, O, F or Cl: in our tests Ce was trivalent in all 30 such compounds that had a gap and a measured structure, though most of their formulas ask for that. So the real crystal, if it exists, may have moments on Ce, and then a narrower gap or none, whatever the method's usual error."]}, "run_times": {"this_property": ["r²SCAN+rVV10 single point with electric field gradients (14 atoms, 96 k-points): 44 s on 16 vCPUs (Intel Xeon).", "r²SCAN+rVV10 single point (14 atoms, 96 k-points): 48 s on 16 vCPUs (Intel Xeon).", "Together these used 25 vCPU-minutes."]}}